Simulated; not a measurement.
{"material": "amorphous SiO₂/largely crystalline HfO₂ with an oxide layer of 75% Sr and 25% Ba", "family": "dipole layers between amorphous silica and largely crystalline hafnia", "design": {"dopant": "Ba", "codopant": "Sr", "share": 75}, "added_cations_1e14_per_cm2": {"Ba": 1.81, "Sr": 5.44}, "method": "Learned potentials made this structure. NEP89 quenched the two films, and PET-MAD relaxed them, and then, with every mass set to 25 u, melted the middle of the stack at 5000 K, held it at 3200 K for 4.5 ps, cooled it to 1400 K in 9 ps and then to 100 K, and relaxed it. r²SCAN at 500 eV (PAW, Γ point, dipole correction) then relaxed it for up to 12 steps, towards 0.12 eV/Å. Atoms tagged 0 stayed where the potentials put them, and those tagged 2 moved as one body. The undoped stacks' and crystalline oxides' values were calculated beforehand in the DFT code, with the same PAW files. A threshold shift is the vacuum step of a blank, which is the same stack with a layer of HfO₂, less this stack's.", "check_against_measurements": "This method missed its check: for six elements, differences between mean shifts were 0.32 V off, where 0.25 was allowed and predicting no change gives 0.44. That supports a large change's direction, and not its size. The other quantities are unchecked. No measured shift was compared for Ba. Measured with Sr alone, in other stacks: the most negative of five caps of unknown dose (Kirsch et al., Applied Physics Letters, 2008), whose shifts were 0.25 to 0.6 V in size (Sivasubramani et al., VLSI Symposium 2007).", "limits": "There is no silicon channel, gate metal or fixed charge, and the layer was put at the interface by hand. The potentials have no explicit long-range electrostatics. PET-MAD's energies favour large dipoles more than r²SCAN's do, so it probably exaggerates differences between layers. The slab's free faces can set its gap. The melt's height is fixed by an assumed volume for each oxide, which the added thickness mostly repeats.", "note": "This is one small glass. Its step scatters from glass to glass by 0.6 to 1.2 V, depending on the layer, so only the mean of many is a prediction. A state's shares are as the DFT code divides it among the atoms, and another division would give other shares.", "zero_of_the_shifts": "The blank only adds HfO₂ to HfO₂, which should shift nothing, yet its vacuum step lies 0.26 ± 0.05 V from that of the stack with no layer, for an unknown cause. So the zero of these shifts is unsure by about that much, and those from the blank were mostly more negative than the measured ones.", "threshold_shift_of_all_cells_V": {"mean": -1.08, "standard_error": 0.088, "cells": 127, "mean_from_the_stack_with_no_layer": -0.823}, "r2SCAN": {"vacuum_step_hafnia_less_silica_eV": -0.1, "slab_gap_eV": 3.865, "highest_filled_state_shares": {"O": 0.95, "Si": 0.0, "Hf": 0.04, "Ba": 0.0, "Sr": 0.01}, "lowest_empty_state_shares": {"O": 0.66, "Si": 0.2, "Hf": 0.04, "Ba": 0.03, "Sr": 0.08}, "threshold_shift_V": -1.488, "largest_force_left_eV_per_angstrom": 0.392, "dopants": {"Ba": {"effective_coordination_number": 6.28, "oxygen_bond_angstrom": 2.755, "share_of_its_oxygens_on_Si": 0.79, "share_of_its_oxygens_on_Hf": 0.29}, "Sr": {"effective_coordination_number": 5.14, "oxygen_bond_angstrom": 2.528, "share_of_its_oxygens_on_Si": 0.58, "share_of_its_oxygens_on_Hf": 0.58}}, "Si_O_Si_bridges": 40, "oxygens_on_one_Si": 15, "O_O_bonds": 0}, "structure_from_the_learned_potentials": {"cell_angstrom": [10.5, 10.5, 29.0], "elements": "O Si O O Si O O O O O O O Si Si O O Si Si O O Si O O O O O O Si Si O Si Si O Si Si Si O Si O O O Si Si O O O O O Si Si O O Si Si O O O O O O Si O O O O Si O O O O Si O O O O Hf O O Hf O O O O O O O Hf O O O O O O Hf O O O O Hf O O O Hf Hf O O Hf Hf O O O O O O O O Hf O Hf O Hf Hf O Hf O Hf O Hf O Hf Hf O Hf O O Hf O Hf Hf O O Hf O Hf O O Ba Sr O Sr O O Sr Ba O O Sr O Sr Sr", "tags": "1110101000100111000001001001111110110001010111110001001000010100101100101222221122111122212121221122121111222111111212221222212121112121222112111111111111111111", "positions_angstrom": [[2.945, 6.487, 12.478], [3.781, 3.228, 14.598], [0.014, 2.585, 11.754], [10.174, 3.996, 5.106], [5.49, 10.393, 10.883], [6.128, 1.006, 5.583], [5.58, 1.299, 10.073], [4.032, 7.667, 8.207], [0.287, 7.834, 7.421], [8.171, 8.088, 7.771], [5.274, 0.358, 12.429], [9.475, 1.37, 5.497], [5.433, 10.312, 6.478], [3.522, 3.608, 9.296], [9.922, 8.537, 9.716], [0.09, 10.281, 11.482], [9.619, 8.668, 8.171], [2.504, 10.096, 6.739], [2.319, 4.42, 5.484], [2.261, 8.677, 5.937], [0.765, 8.012, 5.877], [7.086, 6.944, 9.913], [1.303, 0.606, 6.366], [10.314, 9.224, 5.266], [8.704, 8.141, 11.906], [5.412, 8.695, 6.16], [7.575, 3.194, 5.407], [2.035, 5.332, 13.205], [6.053, 1.26, 13.585], [4.617, 4.206, 10.217], [7.208, 7.821, 11.305], [2.091, 2.313, 16.666], [10.241, 4.145, 9.712], [4.936, 7.294, 6.903], [2.268, 7.896, 11.928], [10.149, 4.094, 11.43], [6.409, 2.52, 7.71], [6.594, 1.3, 8.771], [6.242, 6.45, 7.35], [2.478, 2.518, 9.683], [8.523, 5.543, 8.329], [10.101, 8.79, 11.323], [10.264, 0.127, 6.15], [8.042, 1.28, 9.357], [0.8, 5.025, 12.213], [2.914, 3.959, 13.408], [2.42, 7.906, 10.284], [6.468, 6.962, 12.428], [9.132, 2.937, 5.814], [0.816, 5.0, 5.738], [6.099, 10.469, 7.96], [6.661, 3.128, 16.118], [6.217, 2.586, 6.084], [9.75, 4.507, 8.203], [2.871, 9.106, 12.756], [9.269, 3.171, 7.418], [0.504, 5.069, 7.336], [4.152, 6.164, 6.026], [0.719, 6.55, 5.173], [4.254, 9.596, 10.237], [3.755, 4.588, 6.257], [1.592, 5.929, 14.65], [2.544, 9.824, 8.331], [3.454, 4.271, 7.82], [0.636, 7.773, 12.102], [7.463, 6.754, 8.342], [6.691, 9.325, 10.935], [2.892, 2.0, 15.23], [3.888, 0.28, 6.337], [4.923, 3.544, 5.758], [3.334, 8.718, 9.245], [9.679, 10.195, 7.613], [3.831, 0.787, 20.248], [2.612, 2.486, 21.874], [10.386, 2.478, 22.069], [4.016, 7.728, 22.365], [2.644, 0.729, 23.826], [7.896, 0.73, 23.826], [10.338, 0.637, 18.551], [4.916, 2.446, 13.78], [10.38, 5.974, 22.074], [7.89, 4.229, 23.84], [9.166, 2.328, 18.301], [8.791, 9.745, 17.984], [5.897, 6.562, 16.354], [8.951, 7.691, 20.188], [9.263, 4.225, 22.365], [2.64, 4.226, 23.835], [0.205, 0.723, 23.884], [3.904, 4.227, 20.304], [2.603, 5.972, 21.877], [6.265, 9.204, 16.919], [7.853, 5.972, 21.879], [5.008, 7.836, 17.691], [7.863, 2.488, 21.879], [10.386, 9.473, 22.066], [6.411, 7.766, 19.36], [3.414, 7.716, 20.114], [1.354, 2.477, 23.457], [7.893, 7.726, 23.83], [8.741, 4.343, 20.222], [5.451, 7.732, 23.894], [2.737, 5.768, 19.658], [8.242, 2.681, 15.063], [9.265, 8.407, 15.365], [4.187, 5.702, 18.089], [4.016, 4.229, 22.364], [6.605, 2.48, 23.462], [5.132, 9.477, 22.073], [1.028, 1.133, 16.904], [0.959, 9.35, 18.672], [3.227, 2.287, 17.84], [6.692, 0.671, 19.459], [6.281, 3.46, 18.826], [7.328, 2.217, 13.258], [0.201, 7.726, 23.889], [6.07, 4.721, 17.191], [5.456, 0.729, 23.887], [9.268, 7.724, 22.362], [5.449, 4.229, 23.893], [8.06, 9.737, 16.061], [4.022, 0.731, 22.361], [2.641, 7.726, 23.832], [6.6, 5.978, 23.465], [5.137, 2.481, 22.072], [7.77, 2.49, 19.699], [5.129, 5.98, 22.078], [7.711, 9.502, 19.701], [2.61, 9.476, 21.876], [2.645, 9.664, 19.687], [7.744, 6.194, 19.804], [9.235, 4.293, 15.244], [1.352, 9.473, 23.457], [6.382, 0.218, 14.769], [7.862, 9.476, 21.877], [2.684, 2.578, 19.807], [0.198, 4.224, 23.891], [9.273, 0.725, 22.359], [6.603, 9.478, 23.459], [9.105, 0.569, 20.268], [1.319, 1.096, 19.786], [1.349, 5.973, 23.461], [3.798, 9.486, 18.066], [2.745, 5.683, 16.443], [3.404, 7.567, 16.153], [1.6, 3.841, 16.543], [2.122, 1.2, 12.274], [10.292, 1.43, 9.62], [7.785, 5.546, 17.946], [9.406, 6.344, 13.854], [1.458, 4.168, 19.551], [8.936, 0.969, 15.734], [1.184, 8.702, 16.45], [4.978, 8.225, 14.161], [4.241, 4.33, 15.679], [8.773, 4.76, 11.896], [5.245, 0.978, 17.609], [1.592, 6.31, 17.925], [10.122, 4.549, 17.824], [6.435, 4.466, 11.691]]}, "structure_after_r2SCAN": {"cell_angstrom": [10.5, 10.5, 29.0], "elements": "O Si O O Si O O O O O O O Si Si O O Si Si O O Si O O O O O O Si Si O Si Si O Si Si Si O Si O O O Si Si O O O O O Si Si O O Si Si O O O O O O Si O O O O Si O O O O Si O O O O Hf O O Hf O O O O O O O Hf O O O O O O Hf O O O O Hf O O O Hf Hf O O Hf Hf O O O O O O O O Hf O Hf O Hf Hf O Hf O Hf O Hf O Hf Hf O Hf O O Hf O Hf Hf O O Hf O Hf O O Ba Sr O Sr O O Sr Ba O O Sr O Sr Sr", "tags": "1110101000100111000001001001111110110001010111110001001000010100101100101222221122111122212121221122121111222111111212221222212121112121222112111111111111111111", "positions_angstrom": [[2.742, 6.559, 12.485], [3.255, 3.329, 14.498], [-0.079, 2.632, 11.759], [10.174, 3.996, 5.106], [5.394, 10.437, 10.898], [6.128, 1.006, 5.583], [5.56, 1.31, 10.045], [4.032, 7.667, 8.207], [0.287, 7.834, 7.421], [8.171, 8.088, 7.771], [5.064, 0.504, 12.374], [9.475, 1.37, 5.497], [5.433, 10.312, 6.478], [3.397, 3.577, 9.284], [9.899, 8.55, 9.715], [-0.11, 10.341, 11.498], [9.619, 8.668, 8.171], [2.504, 10.096, 6.739], [2.319, 4.42, 5.484], [2.261, 8.677, 5.937], [0.765, 8.012, 5.877], [7.007, 7.01, 9.877], [1.303, 0.606, 6.366], [10.314, 9.224, 5.266], [8.588, 8.124, 11.866], [5.412, 8.695, 6.16], [7.575, 3.194, 5.407], [1.673, 5.44, 13.032], [5.634, 1.366, 13.654], [4.415, 4.15, 10.301], [7.08, 7.812, 11.31], [1.367, 2.522, 16.474], [10.173, 4.085, 9.681], [4.936, 7.294, 6.903], [2.132, 7.969, 11.866], [9.969, 4.095, 11.36], [6.409, 2.52, 7.71], [6.594, 1.3, 8.771], [6.242, 6.45, 7.35], [2.333, 2.473, 9.566], [8.523, 5.543, 8.329], [9.959, 8.84, 11.32], [10.264, 0.127, 6.15], [8.035, 1.258, 9.354], [0.566, 5.191, 11.91], [2.49, 4.036, 13.248], [2.347, 7.904, 10.236], [6.367, 6.905, 12.417], [9.132, 2.937, 5.814], [0.816, 5.0, 5.738], [6.099, 10.469, 7.96], [5.857, 3.203, 16.135], [6.217, 2.586, 6.084], [9.75, 4.507, 8.203], [2.757, 9.197, 12.639], [9.269, 3.171, 7.418], [0.504, 5.069, 7.336], [4.152, 6.164, 6.026], [0.719, 6.55, 5.173], [4.212, 9.601, 10.214], [3.755, 4.588, 6.257], [1.026, 5.991, 14.406], [2.544, 9.824, 8.331], [3.454, 4.271, 7.82], [0.523, 7.87, 12.084], [7.463, 6.754, 8.342], [6.559, 9.341, 11.066], [2.297, 2.151, 15.122], [3.888, 0.28, 6.337], [4.923, 3.544, 5.758], [3.31, 8.707, 9.236], [9.679, 10.195, 7.613], [2.867, 0.955, 20.022], [1.66, 2.671, 21.645], [9.435, 2.662, 21.84], [3.065, 7.912, 22.135], [1.693, 0.914, 23.596], [6.944, 0.914, 23.596], [9.409, 0.769, 18.162], [4.387, 2.457, 13.754], [9.428, 6.159, 21.844], [6.938, 4.413, 23.611], [8.171, 2.55, 17.837], [7.93, 9.742, 17.91], [5.096, 6.716, 16.23], [8.029, 7.856, 19.99], [8.312, 4.409, 22.136], [1.689, 4.411, 23.606], [-0.746, 0.908, 23.655], [2.983, 4.399, 20.081], [1.652, 6.157, 21.648], [5.448, 9.292, 16.852], [6.902, 6.157, 21.65], [4.121, 7.994, 17.563], [6.911, 2.673, 21.65], [9.435, 9.657, 21.836], [5.488, 7.917, 19.227], [2.51, 7.919, 19.877], [0.402, 2.662, 23.228], [6.941, 7.91, 23.601], [7.919, 4.491, 19.999], [4.5, 7.917, 23.665], [1.863, 5.947, 19.456], [7.668, 2.698, 15.535], [8.515, 8.331, 15.26], [3.377, 5.878, 17.927], [3.065, 4.413, 22.135], [5.653, 2.665, 23.232], [4.181, 9.662, 21.843], [0.275, 1.374, 16.65], [0.068, 9.555, 18.36], [2.457, 2.504, 17.686], [5.789, 0.894, 19.171], [5.476, 3.858, 18.812], [6.916, 2.324, 13.555], [-0.75, 7.91, 23.66], [5.258, 4.885, 17.075], [4.504, 0.913, 23.658], [8.316, 7.908, 22.132], [4.498, 4.413, 23.664], [7.315, 9.652, 16.0], [3.07, 0.915, 22.131], [1.689, 7.91, 23.603], [5.648, 6.162, 23.235], [4.186, 2.666, 21.842], [6.92, 2.69, 19.475], [4.178, 6.165, 21.849], [6.747, 9.69, 19.519], [1.659, 9.66, 21.647], [1.717, 9.853, 19.448], [6.84, 6.357, 19.595], [8.549, 4.349, 15.307], [0.401, 9.658, 23.228], [5.802, 0.276, 14.823], [6.911, 9.66, 21.648], [1.736, 2.75, 19.594], [-0.753, 4.409, 23.662], [8.322, 0.909, 22.13], [5.651, 9.662, 23.23], [8.187, 0.823, 19.976], [0.342, 1.332, 19.434], [0.397, 6.157, 23.232], [2.872, 9.647, 17.826], [2.023, 5.837, 16.261], [2.67, 7.716, 15.923], [0.872, 4.04, 16.322], [1.991, 1.237, 12.242], [10.272, 1.445, 9.618], [7.0, 5.759, 17.733], [8.927, 6.283, 13.801], [0.561, 4.388, 19.342], [8.364, 0.807, 15.905], [0.509, 8.879, 16.189], [4.64, 8.13, 14.102], [3.597, 4.482, 15.558], [8.551, 4.683, 11.794], [4.371, 1.064, 17.288], [0.804, 6.522, 17.661], [9.339, 4.85, 17.691], [6.233, 4.334, 11.812]]}, "run_times": ["melt and quench of 2 cells with the learned potential PET-MAD, 64 runs (160 atoms): 2,636 to 7,212 s each on 4 vCPUs (AMD EPYC, Intel Xeon).", "r²SCAN relaxation, 127 runs (160 atoms): 93 to 1,221 s each on 16 vCPUs (AMD EPYC, Intel Xeon).", "HSE06 single point, 4 runs (160 atoms): 686 to 1,504 s each on 16 vCPUs (AMD EPYC, Intel Xeon)."]}